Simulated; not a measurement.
{"formula": "Ag2HgIBr3", "space_group": "Cm", "property": "spin–orbit splittings at the band edges", "method": {"name": "r²SCAN with spin–orbit coupling", "program": "dft", "known_error": "In our tests on 11 semiconductors with no atom heavier than tellurium, r²SCAN's split-off energies were typically 5% under the measured ones (in Carrier and Wei, arXiv:cond-mat/0403409), while its gaps are usually too narrow, and its spin splittings have had only one test against measurement (Sakano et al., arXiv:1205.3005)."}, "notes": ["The bands, and so the gap, were made self-consistent with spin–orbit coupling, with no atom moved.", "Coordinates of k are in the reciprocal axes of the conventional cell.", "The remaining notes are on the crystal's structure and ground state.", "r²SCAN+rVV10 puts Cu's and Ag's filled d levels too high, so such a compound's gap is typically 1 to 2 eV too narrow, and can close."], "caution": "The crystal's structure or ground state is in some doubt; see the notes after the results.", "values": {"r²SCAN_gap_without_the_coupling_eV": 1.08, "r²SCAN_gap_with_the_coupling_eV": 1.04, "valence_top_at": "near k = (0.47, 0.03, 0.01)", "conduction_bottom_at": "near k = (0.02, 0, 0.01)", "valence_spin_splitting_meV": 28, "conduction_spin_splitting_meV": 9, "conduction_spin_splitting_coefficient_α_eV_Å": 0.28}, "structure": {"cell": {"a": 14.117, "b": 4.303, "c": 7.018, "beta": 112.31}, "sites": [["Ag", "2a", 0, 0, 0], ["Ag", "2a", 0.2569, 0, 0.2447], ["Hg", "2a", 0.5274, 0, 0.547], ["I", "2a", 0.3798, 0, 0.7092], ["Br", "2a", 0.1455, 0, 0.8212], ["Br", "2a", 0.6262, 0, 0.3016], ["Br", "2a", 0.882, 0, 0.2272]], "relaxed_in": "r²SCAN+rVV10", "starting_structure": "a calculated one from the Open Quantum Materials Database"}, "ground_state": {"method": "r²SCAN+rVV10", "program": "dft", "energy_above_hull_meV_per_atom": 21, "magnetic_order": "none"}, "notes_on_the_results": {"notes": ["Without the coupling, neither edge is a threefold level that lies clear of the other bands, so no split-off energy is given.", "Spins at the valence edge: the band's two branches lie 28 meV apart, with their spins roughly along [1 3 −1]. The edge is a valley away from the k-points at which time reversal makes them meet, so it has no linear coefficient. Of such points the band comes nearest to the edge at Γ, 40 meV lower, near which its branches part by 2αk, with α of 0.10 eV Å along [0 1 0], 0.08 along [3 0 2], and next to nothing at right angles to both.", "Spins at the conduction edge: the band's two branches lie 9.1 meV apart. The edge lies 0.017 Å⁻¹ from Γ, where time reversal makes them meet, and 1.5 meV lower than the band there. Near Γ they part by 2αk, with a linear coefficient α of 0.28 eV Å roughly along [2 0 3], 0.13 along [0 1 0], and next to nothing at right angles to both. The spins circle round the point at right angles to k, in Rashba's pattern. Their component along any one axis makes up at most 82% of their squared length, with each direction of k weighted by its splitting squared. Rashba's pattern makes up 85% of the spins' squared length, with the same weights.", "The remaining notes are on the crystal's structure and ground state.", "The crystal's relaxation moved far from the starting structure.", "The crystal's relaxation began in space group P1 with 7 atoms in the primitive cell, and ended within 0.03 Å of the higher symmetry of space group Cm."]}, "run_times": {"this_property": ["r²SCAN single point, 2 runs (7 atoms): 22 s (48 k-points) and 56 s (210 k-points) on 4 vCPUs (Intel Xeon).", "r²SCAN single point with band energies (7 atoms, 48 k-points, bands at 179 k-points): 14 s on 16 vCPUs (Intel Xeon).", "r²SCAN single point with band energies, 2 runs (7 atoms, 48 k-points): 24 s (bands at 15 k-points) and 33 s (bands at 52 k-points) on 4 vCPUs (Intel Xeon).", "r²SCAN+SOC single point with band energies (7 atoms, 48 k-points, with a search for the band edges over many further k-points): 25 s on 16 vCPUs (Intel Xeon).", "Together these used 19 vCPU-minutes."]}}